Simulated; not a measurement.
{"formula": "HgS", "space_group": "F-43m", "property": "thermal expansion", "method": {"name": "the quasi-harmonic approximation to first order (Grüneisen's relation), by finite displacements in r²SCAN+rVV10", "program": "The DFT code for the forces and stresses, with our own scripts for the phonons and their sums", "known_error": "In our test of r²SCAN on 24 metals, mostly elements, which left out unsettled results, the mean coefficient near 300 K was typically 10% from the measured one, and nine in ten were within 27%."}, "notes": ["Wavevectors q are in the reciprocal axes of the conventional cell.", "The values leave out spin–orbit coupling.", "The remaining notes are on the crystal's structure and ground state.", "A real form can lie above another if it is made at high pressure or temperature. DFT can also misrank two forms, as r²SCAN puts rutile above anatase, and hcp Co above bcc."], "caution": "The crystal's structure or ground state is in some doubt; see the notes after the results.", "values": {"mean_linear_expansion_at_300_K_1e-6_per_K": null}, "structure": {"cell": {"a": 5.895}, "sites": [["Hg", "4a", 0, 0, 0], ["S", "4c", 0.25, 0.25, 0.25]], "relaxed_in": "r²SCAN+rVV10", "starting_structure": "a measured one from the Crystallography Open Database"}, "ground_state": {"method": "r²SCAN+rVV10", "program": "dft", "energy_above_hull_meV_per_atom": 42, "magnetic_order": "none"}, "notes_on_the_results": {"notes": ["The expansion isn't settled, since at the wavevectors that were sampled some modes change so steeply with strain that by 300 K the terms which this first-order theory leaves out are large. The mode most at fault lies at 16 cm⁻¹, with 94% of its kinetic energy on Hg, and has a Grüneisen parameter of −12.7. Taken at face value it gives a mean linear coefficient of −2.7 × 10⁻⁶/K. The numbers that follow may be far off, and aren't counted as results. The phonons are frozen waves at 10 special wavevectors, in supercells of up to 16 atoms, with the crystal pulled and pushed by up to 0.8%. The wavevectors were chosen by the learned potentials PET-OMAD and PET-MAD, which give −0.2 and 2.6 × 10⁻⁶/K for the mean coefficient at 300 K, on structures that the potentials relaxed and DFT didn't.", "At 300 K the mean linear coefficient is −2.7 × 10⁻⁶/K. The mean coefficient is −6.6 at 100 K, −3.6 at 200 K, −2.3 at 400 K, −2.1 at 500 K, −2.0 at 700 K, −1.9 at 1000 K and −1.8 at 1300 K, and averages −2.1 from 300 to 1000 K. The modes and the stiffness are kept as at 0 K, so above 300 K a real crystal's coefficient usually rises further than these do.", "At 300 K the coefficient is the mean Grüneisen parameter, −0.32, times the heat capacity, 1.52 J/(K cm³), over three times the bulk modulus, 61.1 GPa by Reuss's bound, all at the volume that zero-point motion gives at 0 K. The first two multiply to the thermal pressure coefficient, by which the pressure rises at fixed volume: −0.49 MPa/K. The full quasi-harmonic approximation, which lets the crystal soften as it swells and here, as a simplification, takes each frequency as a straight line in the strain, gives −3.3 × 10⁻⁶/K, which is no surer.", "The lower half of the modes, at 44 cm⁻¹ on average and with 95% of their kinetic energy on Hg, have a Grüneisen parameter of −2.18, and add −9.5 × 10⁻⁶/K to the mean coefficient. For the upper half (248 cm⁻¹, 95% on S) those are 1.76 and 6.9. Each parameter may be off by 0.4 or more.", "Modes with a negative Grüneisen parameter, which stiffen as the crystal swells, take 11.3 × 10⁻⁶/K from the mean coefficient, which is more than the rest adds. They lie at 21 cm⁻¹ on average, with 94% of their kinetic energy on Hg.", "Zero-point motion changes the static crystal's volume by +0.39%, and warming to 300 K by a further −0.47%, which makes 25.58 Å³ per atom. That takes the bulk modulus from the static crystal's 62.1 GPa to 62.3. The heat capacity at 300 K is 23.5 J/(K·mol of atoms) at constant volume, and 23.5 at constant pressure.", "The calculated modes' frequencies follow, in cm⁻¹ at the volume of 0 K, with each one's Grüneisen parameter under an even pressure in brackets. At q = (1/8, 1/8, 1/8), which stands for 3.1% of the zone: 2 × 13 (−2.86), 40 (1.07), 2 × 176 (2.52), 236 (1.52). At q = (3/8, 3/8, 3/8), which stands for 3.1% of the zone: 2 × 19 (−5.81), 86 (0.92), 2 × 211 (2.08), 282 (1.50). At q = (3/8, 1/8, 1/8), which stands for 9.4% of the zone: 21 (−3.39), 24 (−1.47), 64 (1.22), 204 (2.14), 205 (2.14), 257 (1.45). At q = (5/8, 3/8, 3/8), which stands for 9.4% of the zone: 20 (−6.24), 27 (−1.93), 88 (1.06), 224 (1.96), 232 (1.84), 287 (1.52). At q = (3/8, 3/8, 1/8), which stands for 9.4% of the zone: 19 (−4.04), 28 (−1.27), 77 (1.06), 203 (2.17), 226 (1.92), 270 (1.48). At q = (5/8, 1/8, 1/8), which stands for 9.4% of the zone: 21 (−6.02), 26 (−2.82), 85 (1.30), 236 (1.87), 240 (1.82), 269 (1.50). At q = (5/8, 5/8, 1/8), which stands for 9.4% of the zone: 20 (−6.43), 33 (−0.99), 89 (1.24), 234 (1.88), 259 (1.63), 283 (1.55). At q = (7/8, 1/8, 1/8), which stands for 9.4% of the zone: 16 (−13), 23 (−5.13), 96 (1.28), 253 (1.76), 260 (1.69), 275 (1.54). At q = (5/8, 3/8, 1/8), which stands for 18.8% of the zone: 22 (−3.96), 31 (−1.32), 86 (1.21), 230 (1.91), 248 (1.72), 279 (1.52). At q = (7/8, 3/8, 1/8), which stands for 18.8% of the zone: 22 (−4.96), 32 (−1.71), 92 (1.32), 252 (1.75), 264 (1.61), 278 (1.57).", "In DFT the crystal has no imaginary mode at the wavevectors that were calculated for these numbers, near the volume that zero-point motion gives it. The electrons are smeared by 0.25 eV, which can hide an instability that comes from states near the Fermi level. The crystal is stable throughout the zone in the learned potentials PET-OMAD, PET-MAD and PET-OMat, on structures that the potentials relaxed and DFT didn't. Left out are defects, melting and other changes of phase, and any anharmonicity beyond the modes' shift with strain.", "A separate calculation of its harmonic spectrum, by frozen waves, found no imaginary mode at its own wavevectors.", "The remaining notes are on the crystal's structure and ground state.", "The crystal lies 42 meV per atom above another structure of this formula, a measured one (COD 9012082) in space group P3_221.", "The ground state's bands, in r²SCAN+rVV10, touch or overlap only slightly, and that functional can close a real gap."]}, "run_times": {"this_property": ["The learned potential PET-OMAD, relaxation, and quasi-harmonic phonons in supercells (2-atom unit cell): 27 s on 4 vCPUs (AMD EPYC).", "The learned potential PET-MAD, relaxation, and quasi-harmonic phonons in supercells (2-atom unit cell): 36 s on 4 vCPUs (AMD EPYC).", "The learned potential PET-OMat, relaxation, and quasi-harmonic phonons in supercells (2-atom unit cell): 27 s on 4 vCPUs (AMD EPYC).", "r²SCAN+rVV10 single point (2 atoms, 16×16×16 k-mesh): 9 s on 4 vCPUs (AMD EPYC).", "r²SCAN+rVV10 single point, 5 runs (2 atoms, 16×16×16 k-mesh): 12 to 21 s each on 4 vCPUs (Intel Xeon), summing to 79 s.", "r²SCAN+rVV10 single point, 80 runs (16 atoms): from 8 s (64 k-points) to 40 s (72 k-points) on 16 vCPUs, summing to 30 min.", "Together these used 8.1 vCPU-hours."]}}